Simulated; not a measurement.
{"formula": "Ti4GeSi7", "space_group": "P-1", "property": "dilute substitutional solute", "of": {"solute": "Ta"}, "method": {"name": "r²SCAN supercell, relaxed in a fixed cell and corrected for its strain", "program": "dft", "known_error": "In pure non-magnetic metals, plain r²SCAN missed 22 measured heats of solution by 0.13 eV on average and up to 0.5, 32 changes of volume by 0.6 Å³ and up to 3.8, with transition metals' the worst, and 18 bindings with a vacancy by 0.07 eV and up to 0.2, and all three heats at saturation were 0.3 to 0.7 eV too high; no compound was checked."}, "notes": ["One atom of Ta took the place of one of Ti or Ge or Si in a supercell of 96 atoms that repeats every 11.2 Å, and the atoms were relaxed in the fixed cell. Each of 12 unlike sites was calculated.", "No site between the atoms was calculated. Each relaxation kept its starting symmetry, so a lower form with less would have been missed. Zero-point motion and the entropy of vibrations are left out.", "An element's sites are numbered in the order in which the structure lists them."], "values": {"replaces": "Ti", "site": ["Ti", "2i", 0.2472, 0.7085, 0.0511], "heat_of_solution_from_its_element_eV": -0.8, "chemical_potential_of_the_replaced_atom_for_that_heat_from_its_element_eV": -1.54, "heat_of_solution_at_saturation_eV": 0.52, "change_of_volume_Å3_per_solute_atom": 1.5}, "structure": {"cell": {"a": 7.152, "b": 7.91, "c": 7.931, "alpha": 89.77, "beta": 63.2, "gamma": 63.12}, "sites": [["Ti", "2i", 0.0044, 0.2903, 0.4467], ["Ti", "2i", 0.2472, 0.7085, 0.0511], ["Ti", "2i", 0.2579, 0.29, 0.9482], ["Ti", "2i", 0.4922, 0.7085, 0.553], ["Ge", "2i", 0.0746, 0.3806, 0.7202], ["Si", "2i", 0.062, 0.9993, 0.6249], ["Si", "2i", 0.175, 0.6223, 0.7817], ["Si", "2i", 0.1875, -0.0003, 0.8752], ["Si", "2i", 0.3129, 0.9994, 0.1247], ["Si", "2i", 0.3279, 0.3776, 0.2205], ["Si", "2i", 0.4295, 0.6127, 0.2782], ["Si", "2i", 0.4366, 0.0002, 0.3748]], "relaxed_in": "r²SCAN", "starting_structure": "an ordered model of a disordered alloy, made by putting other elements into a structure from the Materials Project or the Crystallography Open Database and relaxing it with the learned potential PET-OMat"}, "ground_state": {"method": "r²SCAN", "program": "dft", "energy_above_hull_meV_per_atom": 21, "magnetic_order": "none"}, "notes_on_the_results": {"notes": ["Its heat of solution on Ti2 is −0.80 eV, counted from bcc Ta (space group Im-3m), so dissolving it gives off heat. That is for the growth of the host that favours the solute most, with a chemical potential, counted from the element at 0 K, of −1.54 eV for Ti, in equilibrium with elemental Ge and solid TiSi₂ from the Materials Project. It would be −0.80 eV on Ti4, −0.80 eV on Ti3, −0.80 eV on Ti1, 0.78 eV on Ge, 1.00 eV on Si2, 1.00 eV on Si5, 1.13 eV on Si6, 1.95 eV on Si3, 1.98 eV on Si7, 1.99 eV on Si4 and 2.01 eV on Si1, in the growth that favours each. At saturation the heat on Ti2 is 0.52 eV, with chemical potentials, counted from the elements at 0 K, of −1.32 eV for Ta and −1.54 eV for Ti, in equilibrium with elemental Ge, solid TiSi from the Materials Project and solid TiTa₂Si₆ from Alexandria. That heat depends on how stable solid TiTa₂Si₆ really is, for which only a predicted structure was used. The higher that is, the less dissolves. The host lies 21 meV per atom above its competing phases, which set the chemical potentials. Its own atoms' are on average that much higher, and one element's may be several times that, which would shift the heats.", "Relaxing moves the nearest atoms: 9 Si by 0.03 Å outwards on average; 1 Ge by 0.03 Å outwards. By the cell's stress and the host's bulk modulus, each atom of Ta would swell the crystal by 1.5 Å³, or 11% of a mean atom's volume. The Ta has next to no moment."]}, "run_times": {"this_property": ["Choice of a supercell: 2 s on 16 vCPUs (AMD EPYC).", "r²SCAN single point, 27 runs: from 39 s (24 atoms, 400 k-points) to 7.8 min (96 atoms, 100 k-points) on 16 vCPUs (AMD EPYC), summing to 95 min.", "r²SCAN relaxation in a fixed cell, 24 runs (96 atoms, 12 k-points): from 60 s (4 steps) to 2.5 min (6 steps) on 16 vCPUs (AMD EPYC), summing to 36 min.", "Together these used 35 vCPU-hours.", "Its runs, timed or not, include those on the perfect crystal, but not any shared ones behind its elements' energies and its competing phases."]}}